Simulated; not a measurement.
{"formula": "AuSb2H4F16", "space_group": "P-1", "property": "lattice thermal conductivity", "of": {"temperature_K": 600}, "method": {"name": "the phonons' Boltzmann equation with three-phonon, four-phonon and isotope scattering but none by spins, and wave-like tunnelling between branches, on forces from r²SCAN+rVV10", "program": "The DFT code, phono3py 4.13 and FourPhonon 1.3, with our own scripts for the force constants", "known_error": "In our tests near 300 K, some in PBEsol, crystals that were too anharmonic for this method or had imaginary modes came out at 0.3 to 4 times the measured value."}, "notes": ["The forces are those of the ferromagnetic state that was calculated, at 0 K. Heat that the spins carry is left out, and so is their scattering of phonons. That scattering would lower the lattice's part, above all where the spins are disordered. In our test at 300 K, MnF₂, MnO and MnTe, and NiO and Fe₂O₃ with a U, came out at 0.7 to 1.4 times their measured conductivities, but Cr₂O₃ at 3.4 times.", "An element's sites are numbered in the order in which the structure lists them.", "Wavevectors q are in the reciprocal axes of the conventional cell.", "The values leave out spin–orbit coupling.", "The remaining notes are on the crystal's structure and ground state.", "Without a U, the gap in r²SCAN+rVV10 of a compound with moments on an open d shell can be several times too narrow.", "With spin–orbit coupling a gap in r²SCAN+rVV10 is usually too narrow, so it needn't be nearer the real one than the gap without.", "r²SCAN+rVV10 can choose the wrong magnetic order, or give one to a crystal that really has none."], "caution": "Some of these results are doubtful; see the notes after them.", "structure": {"cell": {"a": 5.509, "b": 5.492, "c": 9.115, "alpha": 90.09, "beta": 84.5, "gamma": 87.93}, "sites": [["Au", "1a", 0, 0, 0], ["Sb", "2i", 0.4249, 0.2932, 0.7383], ["H", "2i", 0.0871, 0.2545, 0.462], ["H", "2i", 0.123, 0.2276, 0.2457], ["F", "2i", 0.0043, 0.7224, 0.6227], ["F", "2i", 0.1767, 0.233, 0.6109], ["F", "2i", 0.208, 0.1891, 0.1451], ["F", "2i", 0.1818, 0.4561, 0.8652], ["F", "2i", 0.3093, -0.0075, 0.8385], ["F", "2i", 0.3492, 0.6878, 0.1202], ["F", "2i", 0.3535, 0.9015, 0.3828], ["F", "2i", 0.4783, 0.4186, 0.3554]], "relaxed_in": "r²SCAN+rVV10", "starting_structure": "a measured one from the Crystallography Open Database"}, "values": {"conductivity_W_per_m_K": null}, "ground_state": {"method": "r²SCAN+rVV10", "program": "dft", "energy_above_hull_meV_per_atom": 0, "magnetic_order": "ferromagnetic", "kind_of_order_is_decided_in_this_method": false}, "notes_on_the_results": {"notes": ["The conductivity isn't settled, since in displacements as large as thermal motion's at 600 K the cubic forces are 31.3% of the harmonic ones, and we trust force constants of the lattice at rest only up to 30%. The fitted force constants give no imaginary phonon.", "Its phonons' widths are on average 36.3% of their frequencies, counting none as over 100%, where we trust this perturbation theory only up to 8%. Without four-phonon scattering, whose calculated rates are unsure once they are so high, the mean width would be 8.3%. Much of the heat would pass by tunnelling between modes, which this method overestimates in a crystal of weakly bound layers, chains or molecules. The solution itself came to 1.22 W/(m K), as a mean over directions. That and the figures below may be far off, and count as no values. In our tests, crystals that were too anharmonic mostly came out at 0.4 to 0.9 times their measured conductivities, but CuI at 4 times. The force constants were fitted to the forces in 142 randomly displaced supercells, with Born charges found by perturbation theory with PBEsol+U, on the crystal as relaxed in that, with a U of 2.5 eV on Au.", "By direction, the solution came to 1.05 W/(m K) along a, 0.73 along b and 1.88 along c, and its principal values are 0.70, 1.07 and 1.89. The lowest lies 16° from b. The lowest isn't settled, since much of it is tunnelling between modes, which this method overestimates across weakly bound layers or chains. The middle principal value, 1.07, may be too high, since 89% of it is tunnelling between modes, which this method overestimates across weakly bound chains or molecules.", "The heat capacity is 3.01 MJ/(m³ K). In displacements as large as classical thermal motion's, the cubic forces are 31% of the harmonic ones. The strongest bonds set that figure, which says little of a loosely held atom. Over all the modes, most of which carry little heat, the phonons' widths are on average 36.3% of their frequencies, and would be 8.3% without four-phonon scattering. Four-phonon collisions make 49% of the scattering of those that carry the heat.", "Half of the heat is carried by phonons below 32 cm⁻¹, and nine tenths below 206, in a spectrum that reaches 3328 and whose widest gap runs from 1173 to 2465. Half is carried by free paths of over 1.6 nm, in modes that hold 0.79% of the heat capacity. Half is carried by phonons that are faster than 1.4 km/s, and half by those that live longer than 1.1 ps. These medians follow whichever modes still carry the heat, so more scattering can raise them.", "By frequency, in steps of 50 cm⁻¹ from zero, the shares of the heat are 76, 10, 4, 1, 1 and 4%, with 4% above 300. By branch, counted from the lowest at each wavevector, the first 6 carry 25, 28, 21, 4, 2 and 1%, and the other 63 together 20%.", "These are the 8 modes with the largest shares of the heat on this mesh of 245 wavevectors, each with its number of equivalent wavevectors, its frequency, speed and lifetime, and their joint share: branch 3 at q = (1/7, 0, 0), ×2, 22 cm⁻¹, 2.4 km/s, 2.7 ps, 3.5%; branch 3 at q = (0, 0, 1/5), ×2, 24 cm⁻¹, 3.0 km/s, 1.7 ps, 2.7%; branch 2 at q = (0, 0, 1/5), ×2, 12 cm⁻¹, 1.7 km/s, 5.1 ps, 2.7%; branch 3 at q = (0, 1/7, 0), ×2, 21 cm⁻¹, 2.3 km/s, 1.9 ps, 2.2%; branch 1 at q = (1/7, 0, 0), ×2, 13 cm⁻¹, 1.8 km/s, 2.8 ps, 1.9%; branch 1 at q = (0, 1/7, 0), ×2, 11 cm⁻¹, 1.3 km/s, 5.2 ps, 1.9%; branch 1 at q = (1/7, 0, 1/5), ×2, 16 cm⁻¹, 1.8 km/s, 3.2 ps, 1.8%; branch 3 at q = (0, 1/7, −1/5), ×2, 29 cm⁻¹, 2.5 km/s, 1.6 ps, 1.7%. The modes nearest Γ also stand for the longer waves that the mesh misses, so their shares, and those of the lowest frequencies, depend on the mesh. The four-phonon rates are sampled at random, so the lifetime and share of a mode that is scattered mostly that way can be far off.", "It would be 15% higher without four-phonon scattering, the same with one isotope of each element, and the same by relaxation times, which treat every collision as resisting the flow. Tunnelling between modes gives 91% of it, or 1.1 W/(m K), which is left out of the shares of the heat above. In grains of 100 nm, whose walls scatter every phonon, it is 1.22 W/(m K), or 100% as much. That includes 1.1 W/(m K) of tunnelling, which was calculated again with the walls' scattering added to the modes' widths. Of the heat in those grains, tunnelling aside, half is carried below 32 cm⁻¹ and nine tenths below 212, and the lowest three branches carry 73%. Tunnelling isn't calculated again for the mean values without four-phonon scattering and with one isotope of each element, but is held at 1.1 W/(m K).", "By the fitted force constants, the lowest optical mode at Γ is 37 cm⁻¹, moving the atoms mostly along b, with 64% of its kinetic energy on F (18% on F1 and 15% on F2) and 36% on Sb; and the lowest mode of the waves that double the cell, at q = (0, 0, 1/2), is 19 cm⁻¹, moving the atoms mostly along b, with 37% of its kinetic energy on F, 36% on Au and 27% on Sb. Under 40 cm⁻¹ the fit can be off by tens of cm⁻¹, and can hide a weak instability. A mode can be low because its atoms are heavy, so these shares needn't show which atom is held most loosely.", "At 600 K its phonons are strongly damped. Heat then also shifts their frequencies, which is left out, and can change the value by a third or more. The widths and the four-phonon share may be too high, and the conductivity too low, since the crystal has stiff bonds, with phonons up to 3328 cm⁻¹, and where such bonds swing, as in a molecular ion, this method can overstate four-phonon scattering. Hydrogen's zero-point motion is large, and its effect on the force constants is left out. In our test, r²SCAN gave LiH 1.5 times its measured conductivity, and NaH 3 times a pressed pellet's.", "A separate calculation of its harmonic spectrum, by frozen waves, found no imaginary mode at its own wavevectors.", "The remaining notes are on the crystal's structure and ground state.", "Its volume ends 8% smaller and its cell's b ends 6% shorter than in the measured structure from which it began. The calculation leaves out thermal and zero-point expansion.", "The magnetic order is undecided, since the lowest states are too close to rank with confidence.", "The gap depends on the order: in r²SCAN+rVV10 and on the same k-points, another state, with opposed spins and no net moment, has a gap that is 0.08 eV wider."]}, "run_times": {"this_property": ["Drawing of randomly displaced supercells: 4 s on 4 vCPUs (Intel Xeon).", "r²SCAN+rVV10 single point, 146 runs (spin-polarised): from 9 s (69 atoms, 2×2×2 k-mesh) to 2.0 min (115 atoms, 2×2×2 k-mesh) on 16 vCPUs, summing to 73 min.", "PBEsol+U single point, 4 runs (23 atoms, spin-polarised): from 12 s (18 k-points, light settings) to 25 s (36 k-points) on 4 vCPUs (Intel Xeon), summing to 70 s.", "PBEsol+U search for the lowest filling of the orbitals, 2 runs (23 atoms, spin-polarised, light settings): 23 s (12 k-points) and 23 s (8 k-points) on 4 vCPUs (Intel Xeon).", "PBEsol+U relaxation, 3 runs (23 atoms, spin-polarised): from 8 s (32 k-points, 2 steps) to 58 s (36 k-points, 19 steps) on 16 vCPUs, summing to 87 s.", "PBEsol+U single point with band energies, 2 runs (23 atoms, 120 k-points, spin-polarised): 20 s (bands at 131 k-points) and 23 s (bands at 53 k-points) on 16 vCPUs (AMD EPYC).", "PBEsol+U DFPT permittivity and Born charges with their ground state (23 atoms, 48 k-points, further k-points of its own for the field's response, spin-polarised): 74 s on 16 vCPUs (Intel Xeon).", "phono3py and FourPhonon, phonon Boltzmann transport with three-phonon scattering and randomly sampled four-phonon processes, after a fit of force constants to given forces (23 atoms, 245 three-phonon q-points): 18 min on 16 vCPUs (Intel Xeon).", "Together these used 25 vCPU-hours."]}}